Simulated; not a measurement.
{"formula": "SrAg2CuCl6", "space_group": "P1", "property": "magnetic ground state among collinear orders", "method": {"name": "r²SCAN+rVV10", "program": "dft", "known_error": "On insulators without a U in our tests, it told rightly whether a magnet has a net moment or is an antiferromagnet in 124 of 135, missed measured ordered moments by 0.4 μB on average, and gave an order to 9 of 22 that really have none. Its competing phases and elements may have used any of our builds. Put on one zero, their energies agreed within 0.13 meV per atom in nine of ten, but about one magnetic run in fifty ended in another state."}, "notes": ["The moments are spins alone, and a site's is that within a sphere whose radius is about 0.4 of its atom's shortest bond.", "A label such as Cl1 counts that element's sites, in the structure's order.", "r²SCAN binds monovalent Cu in halides too weakly against divalent Cu and the metal, by 0.3 to 0.5 eV for each Cu atom in our tests against measurement. So it makes the real CuCl, CuBr and CuI unstable, and halides with less Cu too stable.", "Without a U, the gap in r²SCAN+rVV10 of a compound with moments on an open d shell can be several times too narrow."], "caution": "Some of these results are doubtful; see the notes after them.", "values": {"magnetic_order": "antiferromagnetic", "kind_of_order_is_decided_in_this_method": true, "net_moment_μB_per_formula_unit": 0.0, "site_moments_μB": {"Cu": [0.56, -0.56], "Cl1": [0.07, -0.07], "Cl2": [0.07, -0.07], "Cl3": [0.07, -0.07], "Cl4": [0.07, -0.07]}, "list_of_orders": [{"order": "the ground state's order (spins opposed in all of the Cu–Cu pairs at 6.62 Å, none at 6.67 Å and all at 6.91 Å)", "energy_meV_per_magnetic_atom": -1.4}, {"order": "spins opposed in all of the Cu–Cu pairs at 6.62 Å, none at 6.67 Å and none at 6.91 Å", "energy_meV_per_magnetic_atom": -1.4}, {"order": "spins opposed in all of the Cu–Cu pairs at 6.62 Å, all at 6.67 Å and none at 6.91 Å", "energy_meV_per_magnetic_atom": -0.8}, {"order": "spins opposed in all of the Cu–Cu pairs at 6.62 Å, all at 6.67 Å and all at 6.91 Å", "energy_meV_per_magnetic_atom": -0.7}, {"order": "parallel spins", "energy_meV_per_magnetic_atom": 0}]}, "structure": {"cell": {"a": 6.675, "b": 6.625, "c": 6.908, "alpha": 116.06, "beta": 90.53, "gamma": 115.12}, "sites": [["Ag", "1a", 0, 0, 0], ["Ag", "1a", 0.5017, 0.9868, 0.5261], ["Sr", "1a", 0.7977, 0.568, 0.394], ["Cu", "1a", 0.3087, 0.585, 0.9131], ["Cl", "1a", 0.1002, 0.7494, 0.145], ["Cl", "1a", 0.2181, 0.7203, 0.6836], ["Cl", "1a", 0.3746, 0.4479, 0.1516], ["Cl", "1a", 0.529, 0.4404, 0.6951], ["Cl", "1a", 0.6758, 0.0444, 0.1815], ["Cl", "1a", 0.9127, 0.0899, 0.6844]], "relaxed_in": "r²SCAN+rVV10", "starting_structure": "a calculated one from the Alexandria database"}, "ground_state": {"method": "r²SCAN+rVV10", "program": "dft", "energy_above_hull_meV_per_atom": 77}, "notes_on_the_results": {"notes": ["By their coarse meshes of k-points, the list's energies can be several meV off.", "Spins are opposed in all of the Cu–Cu pairs at 6.62 Å and in none at 6.67 Å. The spins form alternating (0 1 −1) layers, 5.5 Å apart. With its spins parallel, the net moment is 1.00 μB per formula unit, which counts the spin outside the spheres too.", "This is the lowest state found from nine collinear starts. The list's distances and energies, per Cu, are from rougher runs with fewer k-points, on the structure relaxed from parallel spins. With the full k-points, and relaxed only where that promised a gain, this state lies 1.4 meV per Cu below parallel spins. Relaxing this order promised next to no gain, so its structure is the one to which the parallel start relaxed. The list leaves out further states, from −0.6 up."]}}